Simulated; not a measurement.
{"formula": "K2Zn3AcF12", "space_group": "R-3m", "property": "band gap", "method": {"name": "HSE06, without phonons or spin–orbit coupling", "program": "dft", "known_error": "In our tests HSE06 and r²SCAN disagreed on which magnets are half-metals, as on Co₂MnSi and Co₂FeSi, and we have no test of one spin's gap against measurement."}, "notes": ["HSE06 exaggerates a metal's splitting of the spins, and can make a half-metal of one that really has no such gap, or no moments.", "The calculation keeps the crystal's symmetry, so it could miss a gap that needs orbitals or charges to order, or atoms to pair.", "The remaining notes are on the crystal's structure and ground state.", "Without a U, r²SCAN can turn an insulating oxide or halide with moments into a metal.", "r²SCAN can give a metal moments that are too large, or that the real one lacks, and can choose the wrong order."], "caution": "The crystal's structure or ground state is in some doubt; see the notes after the results.", "values": {"band_gap_eV": 0.0, "gap_of_one_spin_eV": 7.64, "sizes_of_the_largest_moments_within_atomic_spheres_μB": {"Zn": 0.1}}, "structure": {"cell": {"a": 7.541, "c": 16.328}, "sites": [["K", "6c", 0, 0, 0.3888], ["Zn", "9d", 0.5, 0, 0.5], ["Ac", "3a", 0, 0, 0], ["F", "18h", 0.1243, 0.8757, 0.1391], ["F", "18h", 0.1464, 0.8536, 0.7165]], "relaxed_in": "r²SCAN", "starting_structure": "a calculated one from the Alexandria database"}, "ground_state": {"method": "r²SCAN", "program": "dft", "energy_above_hull_meV_per_atom": 54, "band_gap_eV": 0.0, "band_gap_with_spin_orbit_eV": 0.0, "magnetic_order": "ferromagnetic", "kind_of_order_is_decided_in_this_method": false}, "notes_on_the_results": {"notes": ["It is a half-metal in HSE06: the majority spin has a gap of 7.64 eV, with the Fermi level about 0.7 eV above the gap's lower edge.", "In r²SCAN it is a half-metal too.", "The remaining notes are on the crystal's structure and ground state.", "The magnetic order is undecided, since a rougher run with opposed spins, which are slight within the atomic spheres, ended near or below parallel spins and wasn't followed up.", "The ground state's Fermi level lies about 0.1 eV below a gap of about 5.8 eV, with 1 hole between them for every 18 atoms."]}, "run_times": {"this_property": ["HSE06 single point with band energies (18 atoms, 50 k-points, bands at 5 k-points, spin-polarised): 81 s on 32 vCPUs (Intel Xeon)."]}}